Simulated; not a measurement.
{"formula": "C19H12N2O2S", "space_group": "P-1", "property": "band gap", "method": {"name": "HSE06, without phonons or spin–orbit coupling, but for the values that name the coupling", "program": "dft", "known_error": ""}, "notes": ["HSE06's band edges were sought on its k-mesh, at points where the ground state's bands lie at or near their edges, and where its own levels pointed to a narrower gap. So a place that symmetry doesn't fix is usually taken from those bands, and is only rough.", "Coordinates of k are in the reciprocal axes of the conventional cell."], "values": {"band_gap_eV": 2.42, "gap_type": "direct", "valence_top_at": "near k = (0.22, −0.54, 0.3)", "conduction_bottom_at": "near k = (0.22, −0.54, 0.3)", "least_direct_gap_eV": 2.42, "band_gap_with_spin_orbit_eV": 2.42}, "structure": {"cell": {"a": 7.138, "b": 9.32, "c": 12.166, "alpha": 102.13, "beta": 97.29, "gamma": 111.78}, "sites": [["C", "2i", 0.002, 0.031, 0.2846], ["C", "2i", 0.0334, 0.9316, 0.3493], ["C", "2i", 0.0407, 0.2316, 0.7007], ["C", "2i", 0.1063, 0.0303, 0.8317], ["C", "2i", 0.1494, 0.295, 0.8158], ["C", "2i", 0.1822, 0.1969, 0.88], ["C", "2i", 0.2634, 0.7038, 0.0795], ["C", "2i", 0.2684, 0.5837, 0.1301], ["C", "2i", 0.2949, 0.6613, 0.5527], ["C", "2i", 0.3454, 0.8261, 0.5768], ["C", "2i", 0.3546, 0.5961, 0.637], ["C", "2i", 0.3573, 0.863, 0.1467], ["C", "2i", 0.3692, 0.6225, 0.245], ["C", "2i", 0.3677, 0.0135, 0.122], ["C", "2i", 0.4628, 0.9018, 0.2628], ["C", "2i", 0.4556, 0.9239, 0.6867], ["C", "2i", 0.4635, 0.6937, 0.7477], ["C", "2i", 0.4709, 0.7822, 0.3116], ["C", "2i", 0.4869, 0.143, 0.2286], ["H", "2i", 0.0147, 0.3091, 0.6512], ["H", "2i", 0.1173, 0.9873, 0.4383], ["H", "2i", 0.2095, 0.4234, 0.856], ["H", "2i", 0.1847, 0.6718, 0.99], ["H", "2i", 0.1912, 0.4583, 0.0801], ["H", "2i", 0.2107, 0.5818, 0.4672], ["H", "2i", 0.2687, 0.2467, 0.9686], ["H", "2i", 0.3019, 0.8762, 0.5101], ["H", "2i", 0.3172, 0.4685, 0.6144], ["H", "2i", 0.3662, 0.5271, 0.2832], ["H", "2i", 0.4478, 0.1897, 0.5998], ["H", "2i", 0.5115, 0.6447, 0.8139], ["O", "2i", 0.063, 0.2889, 0.2825], ["O", "2i", 0.1672, 0.2499, 0.4448], ["N", "2i", 0.0832, 0.2002, 0.3415], ["N", "2i", 0.2932, 0.0468, 0.0331], ["S", "2i", 0.1486, 0.9052, 0.9127]], "relaxed_in": "r²SCAN+rVV10", "starting_structure": "a measured one from the Crystallography Open Database"}, "ground_state": {"method": "r²SCAN+rVV10", "program": "dft", "energy_above_hull_meV_per_atom": 321, "band_gap_eV": 1.78, "magnetic_order": "none"}, "notes_on_the_results": {"notes": ["The conduction bands are as low at the zone-boundary point k = (0, 0.5, −0.5), to within 0.01 eV.", "Spin–orbit coupling doesn't change the gap in r²SCAN on this structure, and so is taken not to change HSE06's."]}, "run_times": {"this_property": ["HSE06 single point with band energies (72 atoms, 12 k-points, bands at 9 k-points): 36 s on 32 vCPUs (AMD EPYC).", "r²SCAN single point, 2 runs (72 atoms): 9 s (18 k-points) and 91 s (72 k-points) on 16 vCPUs.", "r²SCAN single point with band energies, 3 runs (72 atoms, 18 k-points): from 21 s (bands at 45 k-points) to 36 s (bands at 62 k-points) on 16 vCPUs, summing to 85 s.", "r²SCAN+SOC single point with band energies (72 atoms, 18 k-points, with a search for the band edges over many further k-points): 38 s on 16 vCPUs (AMD EPYC).", "Together these used 79 vCPU-minutes.", "Of these, the runs added for a study of the band edges with spin–orbit coupling (methods run: r²SCAN, r²SCAN+SOC) used 59 vCPU-minutes.", "A calculation may also rest on runs that weren't added for it."]}}